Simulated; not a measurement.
{"material": "amorphous B₀.₉Hf₀.₁O₁.₅₅ on GaN", "family": "amorphous insulators on GaN and silicon carbide", "design": {"channel": "GaN", "host": "B", "guest": "Hf", "share": 0.1, "nitrogen": 0}, "what": "band alignment of amorphous B₀.₉Hf₀.₁O₁.₅₅ on GaN(0001)", "method": "The line-up is the mean of 10 stacks in r²SCAN, and the insulator's edges are the median of 6 vibrating cells in dielectric-dependent PBE0. All were quenched with the learned potential PET-MAD. The channel's edges are HSE06's, with spin–orbit coupling. The code is our DFT code, but for the channel's lattice and spin–orbit shift and the permittivity, which are VASP's. The interfaces are abrupt, with no interlayer. A stack has a gap if r²SCAN gives it over 0.3 eV at its one k-point. The others are averaged in, and the barriers are unsound if they are the majority. The optical permittivity is from r²SCAN in VASP.", "check_against_measurements": {"summary": "Barriers for holes were compared with 18 photoemission values from three groups, mostly of simple oxides on GaN. A change of insulator within one group's values was 0.63 eV off, against 1.03 eV for predicting no change, but among the metal oxides alone it was hardly better than predicting no change. Barriers for electrons failed the same check (1.6 eV off, no better than no change), and oxynitrides, the interface's own dipole and the other properties are unchecked.", "properties": {"barrier for holes": {"bar": "missed, with an error in a change of 0.63 eV, where 0.5 was allowed and predicting no change gives 1.03", "least_change_taken_as_resolved": "0.65 eV"}}, "failed": {"barrier for electrons": "an error in a change of 1.63 eV, against a bar of 0.50 and 1.60 for predicting no change"}}, "caveats": ["The hybrid's gaps of these glasses can miss those of real films by about 2 eV either way. Silica's is 9.9 eV against a measured 8.9 (Afanas'ev and Stesmans, 2000), and MgO's barriers on GaN are 2.3 eV for holes and 0.1 for electrons, against a measured 1.2 and 2.8 (Supardan and colleagues, 2019)."], "caution": "Some of these results are doubtful; see the notes after them.", "percent_of_stacks_with_a_gap": 90.0, "channel_gap_ev": 3.154, "values": {"electron_barrier_ev": 4.372, "hole_barrier_ev": 1.943, "insulator_gap_ev": 9.469, "density_g_cm3": 2.392, "optical_permittivity": 2.153}, "standard_errors_of_sampling": {"electron_barrier_ev": 0.144, "hole_barrier_ev": 0.201, "insulator_gap_ev": 0.143, "density_g_cm3": 0.04, "optical_permittivity": 0.031}, "definitions": "The barrier for holes is the channel's valence edge less the insulator's, and that for electrons is the insulator's conduction edge less the channel's. By our own rule, the glass's valence edge passes over one filled level for every 20 anions, which in oxides usually puts it 0.2 to 0.7 eV under the highest, and with nitrogen can put it further. Its conduction edge passes over up to as many empty levels that are spread over fewer than ten atoms.", "notes_on_the_results": {"known_limit": "Against 12 measured cases on GaN and SiC, ten of this method's conduction edges were within about 0.8 eV, as often high as low. MgO's was about 3 eV too low, and that of an oxide of Al and Ti 1.5 eV too high. So a change in the barrier for electrons between insulators was no better than predicting none. "}, "run_times": ["r²SCAN and HSE06 on the channel's crystal in our DFT code (4 atoms): 11 s on 16 vCPUs (Intel Xeon).", "melt, quench and vibrations of the glass with PET-MAD, 6 runs (125 atoms): 3,006 to 3,530 s each on 4 vCPUs (AMD EPYC, Intel Xeon).", "r²SCAN relaxation of the glass in our DFT code, 6 runs (125 atoms): 363 to 659 s each on 16 vCPUs (AMD EPYC).", "levels of the glass in our DFT code, once with HSE06 and twice with dielectric-dependent PBE0, 6 runs (125 atoms): 236 to 703 s each on 16 vCPUs (AMD EPYC, Intel Xeon).", "melt and quench of the insulator on the channel with PET-MAD, 10 runs (307 atoms): 1,235 to 3,859 s each on 16 vCPUs (AMD EPYC).", "r²SCAN relaxation of the stack in our DFT code, 10 runs (397 atoms): 432 to 1,212 s each on 16 vCPUs (AMD EPYC, Intel Xeon)."]}